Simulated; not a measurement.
{"formula": "SrGeN2", "space_group": "I-42d", "property": "band gap", "method": {"name": "HSE06, without phonons or spin–orbit coupling, but for the values that name the coupling", "program": "dft", "known_error": "In our tests on 150 semiconductors to which it gave 1 to 4 eV, HSE06 missed the measured gap by 0.3 eV on average, and was up to about 1 eV too narrow in ionic ones."}, "values": {"band_gap_eV": 3.91, "gap_type": "direct", "valence_top_at": "Γ", "conduction_bottom_at": "Γ", "least_direct_gap_eV": 3.91, "band_gap_with_spin_orbit_eV": 3.91}, "structure": {"cell": {"a": 5.646, "c": 7.19}, "sites": [["Sr", "4a", 0, 0, 0], ["Ge", "4b", 0, 0, 0.5], ["N", "8d", 0.3499, 0.25, 0.125]], "relaxed_in": "r²SCAN", "starting_structure": "a calculated one from the Open Quantum Materials Database"}, "ground_state": {"method": "r²SCAN", "program": "dft", "energy_above_hull_meV_per_atom": 23, "band_gap_eV": 3.23, "magnetic_order": "none"}, "notes_on_the_results": {"notes": ["Spin–orbit coupling doesn't change the gap in r²SCAN on this structure, and so is taken not to change HSE06's.", "The remaining notes are on the crystal's structure and ground state.", "The crystal lies 23 meV per atom above another structure of this formula, one from Alexandria in space group C2/c."]}, "run_times": {"this_property": ["HSE06 single point with band energies (8 atoms, 75 k-points, bands at 3 k-points): 12 s on 16 vCPUs (AMD EPYC).", "r²SCAN+SOC single point with band energies (8 atoms, 72 k-points, with a search for the band edges over many further k-points): 14 s on 16 vCPUs (AMD EPYC).", "Together these used 6.9 vCPU-minutes.", "Of these, the runs added for a study of the band edges with spin–orbit coupling (methods run: r²SCAN+SOC) used 3.7 vCPU-minutes.", "A calculation may also rest on runs that weren't added for it."]}}